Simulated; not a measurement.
{"formula": "K2Cu2NpTe4", "space_group": "C2/m", "property": "altermagnetism and spin splitting", "method": {"name": "r²SCAN+rVV10", "program": "dft", "known_error": "Its classing of a given order agreed with a second analysis for all 137 antiferromagnets in our tests, so it is as sure as the calculated order and structure."}, "notes": ["These values belong to the calculated collinear order, which may well not be the real one, and another order would have others.", "The values leave out spin–orbit coupling.", "The remaining notes are on the crystal's structure and ground state.", "A partly filled 5f shell has several states in r²SCAN, and a calculation can end in one that is up to 0.1 eV per atom above the lowest, with another gap and another ranking of the magnetic orders.", "The moments on neptunium are the spins alone, without the orbital moment, which opposes the spin and is usually as large or larger. The real moments on neptunium, and their order, may be quite different, or they may vanish.", "r²SCAN+rVV10 can choose the wrong magnetic order, or give one to a crystal that really has none."], "caution": "The crystal's structure or ground state is in some doubt; see the notes after the results.", "structure": {"cell": {"a": 15.731, "b": 4.316, "c": 8.35, "beta": 109.86}, "sites": [["K", "4i", 0.1346, 0, 0.5599], ["Cu", "4i", 0.3161, 0, 0.0082], ["Np", "2a", 0, 0, 0], ["Te", "4i", 0.2029, 0, 0.1842], ["Te", "4i", 0.4775, 0, 0.2426]], "relaxed_in": "r²SCAN+rVV10", "starting_structure": "a calculated one from the Alexandria database"}, "values": {"is_altermagnet": false, "largest_spin_moment_within_a_sphere_μB": 3.37}, "ground_state": {"method": "r²SCAN+rVV10", "program": "dft", "energy_above_hull_meV_per_atom": 0, "magnetic_order": "antiferromagnetic"}, "notes_on_the_results": {"notes": ["In the calculated order, spins are opposed in all of the Np–Np pairs at 4.32 Å. The real crystal's pattern can be another.", "It isn't an altermagnet, since a translation takes one spin's atoms to the other's, which makes the two spins' bands the same at every k-point. None of the orders that were searched is one.", "The remaining notes are on the crystal's structure and ground state.", "Against the structure on which the magnetic orders were first compared, the lowest one's relaxation strains the crystal by up to 1.3% and shifts atoms by up to 0.05 Å.", "The ground state's band edges weren't searched for again with spin–orbit coupling, so its gap with that may be too wide.", "In r²SCAN+rVV10, a gap as narrow as this crystal's is often half the real one, or less."]}}